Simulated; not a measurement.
{"formula": "Hf", "space_group": "P6_3/mmc", "property": "relaxed structure and ground state", "method": {"name": "rVV10", "program": "VASP 6.6.1", "in_general": "The crystal is relaxed with density functional theory in VASP, a plane-wave PAW code, using rVV10, a nonlocal van der Waals functional, with spin. DFT starts from a learned potential's guess (PET-MAD or PET-OMat) where that lies near the starting structure, and from the starting structure too where the guess goes far. A few collinear magnetic orders are tried wherever a moment survives, and the relaxation keeps the starting symmetry unless such an order lowers it. All this is at 0 K, for perfectly ordered crystals, without zero-point energy, spin–orbit coupling or a Hubbard U. VASP gives the energies, forces and stresses, and our own optimiser moves the atoms and the cell, with the stress corrected for the finite cutoff."}, "structure": {"cell": {"a": 3.211, "c": 5.08}, "sites": [["Hf", "2c", "1/3", "2/3", 0.25]], "relaxed_in": "rVV10", "starting_structure": "a measured one from the Crystallography Open Database", "before_relaxation": {"space_group": "P6_3/mmc", "cell": {"a": 3.196, "c": 5.051}, "sites": [["Hf", "2c", "1/3", "2/3", 0.25]]}}, "values": {"volume_Å3_per_atom": 22.67, "density_g_per_cm3": 13.07, "formation_energy_eV_per_atom": 0.0, "band_gap_eV": 0.0, "magnetic_order": "none"}, "measured": ["Measured at an unlisted temperature: a = 3.196 Å and c = 5.051 Å (Russell, Journal of Applied Physics 24, 232, 1953; COD 1539076). The relaxed volume is 1.5% larger."], "notes_on_the_results": {"notes": ["Relaxed Hf: space group P6_3/mmc, 2 atoms in the primitive cell, 22.67 Å³ per atom, 13.07 g/cm³", "Neighbours: Hf has 12 Hf (6 at 3.14 and 6 at 3.21 Å) [anticuboctahedron].", "Formation energy: 0.000 eV per atom, from hcp Hf (space group P6_3/mmc).", "Magnetism: no moments. No lower state came from starting with parallel or opposed spins.", "Band gap (rVV10): none, so it is a metal. The density of states at the Fermi level, averaged over about 0.1 eV, is 0.73 per eV per atom."]}, "run_times": {"this_calculation": ["VASP, rVV10 single point, 6 runs (light settings): from 12 s (2 atoms, 1,152 k-points) to 81 s (4 atoms, 576 k-points, spin-polarised) on 16 vCPUs, summing to 3.6 min.", "The learned potential PET-OMat, finite-difference Hessian to precondition DFT's relaxation, 2 runs (2 atoms): 8 to 9 s each on 4 vCPUs (AMD EPYC).", "VASP, rVV10 relaxation, 2 runs (2 atoms, 3 steps): 40 s (1,152 k-points) and 96 s (3,179 k-points) on 16 vCPUs.", "VASP, rVV10 single point with band energies (2 atoms, 1,152 k-points, bands at 198 k-points): 39 s on 16 vCPUs (AMD EPYC).", "Together these used 1.8 vCPU-hours."]}}